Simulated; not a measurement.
{"material": "amorphous Si₀.₈Ti₀.₂O₂ on monolayer MoSe₂", "family": "amorphous insulators on monolayer channels", "design": {"channel": "MoSe2", "host": "Si", "guest": "Ti", "share": 0.2, "nitrogen": 0}, "what": "one periodic stack of amorphous Si₀.₈Ti₀.₂O₂ and monolayer MoSe₂, with two interfaces", "formula": "Mo12Ti9H8O94Se24Si36", "method": "A stack is periodic, with one perfect trigonal prismatic sheet of 12 formula units between the two faces of a film of the insulator. The film was melted and quenched alone by the learned potential PET-MAD, with every mass set to 25 u, and four hydrogens on each face, which extra anions balance (two H₂O in an oxide). Restraints kept it within 21 Å, the anions apart, and each hydrogen on an anion near its face. That potential, with D3's dispersion, laid the sheet on the film and set the stack's height. Then r²SCAN+rVV10 relaxed its atoms for up to about eight steps at Γ, and r²SCAN at one other k-point lined up the sheet and the film's middle by the potentials at their atoms. The insulator's edges are medians over 6 cells of the glass alone, which PET-MAD quenched and r²SCAN relaxed. They are from PBE0 with 1/ε∞ of exact exchange, in one snapshot of PET-MAD's zero-point and 300 K vibrations. The sheet is cut from the 2H crystal, as r²SCAN+rVV10 relaxes that. Its edges are the free sheet's in HSE06, each moved as spin–orbit coupling moves r²SCAN's. The code is our DFT code, but for the crystal, the spin–orbit shifts and the glass's ε∞, which are VASP's. VASP is version 6.6.1, in our patched build r9 for the channel, and its unpatched build for the permittivity. Stacks and cells of the glass are tested by their structures, with limits of our own, and those that fail are left out of the means. A stack fails if its film flew apart in the melt, if its film is polarised, if it holds a molecule of N₂, or if it partly crystallised. A cell of the glass fails for either of the last two reasons, and also counts as partly crystallised if neighbouring cations' bond-order vectors q₆ overlap by over 0.5 on average. One with a bond between two anions is also run in r²SCAN on 2×2×2 k-points, and fails unless it has a gap of at least 0.5 eV there. Any that fail several tests are counted under only one. The method's own check against measurements was made without these tests. A film counts as polarised if its ions' formal charges, such as −2 for O, add up to a dipole of over 15 e Å, or if its potential varies by over 1 eV with depth. That potential is r²SCAN's at the atoms, less the bulk glass's, averaged over each of six layers 3 Å deep, and without the part that the two surfaces share in the median of this design's films.", "check_against_measurements": {"summary": "This method failed its check, against 20 barriers for holes by photoemission on MoS₂ and WS₂ of one or more layers. A change of insulator was 1.31 eV off (root mean square), where 0.5 was allowed and predicting no change gives 1.28. The values were 1.0 eV off, and the worst, one each of TiO₂ and ZnO, 2.5 eV. Three changes of channel on silica were 0.95 eV off, against 0.57. Six conduction edges by internal photoemission were from 0.4 eV too low to 1.4 eV too high. These figures are from before hydrogen was tethered to the anions in the melt. The channel's gap, which the barrier for electrons subtracts, is unchecked, as are the density, the permittivity and the bonds.", "properties": {}}, "caveats": ["A stack has a gap if r²SCAN gives it over 0.3 eV at its one k-point. The others are averaged in, and the mean is unsound if they are the majority.", "By our own rule, a cell is partly crystallised if its cations' strongest Bragg peak is over half a perfect crystal's. Glassy ones have 0.15 to 0.4 of it, and some lie between.", "The hybrid's gaps of these glasses can miss those of real films by about 2 eV either way. Silica's is 9.9 eV against a measured 8.9 (Afanas'ev and Stesmans, 2000).", "The quick quench leaves defects in some films, such as molecules of water, or silicon with under four anions."], "caution": "Some of these results are doubtful; see the notes after them.", "this_stack": {"electron_barrier_ev": 1.608, "hole_barrier_ev": 4.35, "r2scan_gap_at_one_k_point_ev": 1.4}, "mean_of_all_stacks": {"electron_barrier_ev": 1.491, "hole_barrier_ev": 4.467, "percent_with_a_gap": 100.0}, "stacks_in_the_mean": "12 of 16", "partly_crystallised": false, "strongest_bragg_peak_of_the_cations": 0.194, "closest_pair_across_without_hydrogen": {"atoms": "Se–O", "angstrom": 3.07}, "hydrogens_on_no_anion": 0, "oxygens_with_two_or_more_hydrogens": 0, "silicons_with_under_four_anions": 0, "quench_ps": 13.8, "structure_from_learned_potential": {"lattice_angstrom": [[11.46, 0.0, 0.0], [-5.73, 9.924, 0.0], [0.0, 0.0, 27.964]], "sites_fractional": [["Mo", 0.1648, 0.6584, 0.0599], ["Se", 0.8314, 0.3261, 0.0004], ["Se", 0.831, 0.3245, 0.1189], ["Mo", 0.3319, 0.992, 0.0595], ["Se", 0.9981, 0.6583, 0.0011], ["Se", 0.9978, 0.659, 0.119], ["Mo", 0.1649, 0.1597, 0.0593], ["Se", 0.8308, 0.8247, 0.001], ["Se", 0.8312, 0.8265, 0.119], ["Mo", 0.3312, 0.4915, 0.06], ["Se", 0.9977, 0.1589, 0.9998], ["Se", 0.9967, 0.1574, 0.1177], ["Mo", 0.4981, 0.8252, 0.0596], ["Se", 0.1651, 0.4922, 0.0005], ["Se", 0.1639, 0.4912, 0.119], ["Mo", 0.4974, 0.3249, 0.0599], ["Se", 0.1643, 0.9926, 0.0008], ["Se", 0.1645, 0.9924, 0.118], ["Mo", 0.6643, 0.6586, 0.0602], ["Se", 0.3318, 0.3261, 0.0002], ["Se", 0.3306, 0.3246, 0.119], ["Mo", 0.8304, 0.9919, 0.0591], ["Se", 0.4978, 0.6581, 0.0008], ["Se", 0.4977, 0.6591, 0.1192], ["Mo", 0.6644, 0.1589, 0.0595], ["Se", 0.3313, 0.8246, 0.0006], ["Se", 0.3317, 0.8253, 0.1185], ["Mo", 0.8314, 0.4917, 0.0601], ["Se", 0.4977, 0.159, 0.0004], ["Se", 0.4976, 0.1582, 0.1189], ["Mo", 0.9973, 0.825, 0.0598], ["Se", 0.6649, 0.4918, 0.0013], ["Se", 0.6643, 0.4916, 0.1192], ["Mo", 0.9975, 0.3251, 0.0594], ["Se", 0.6639, 0.992, 0.0001], ["Se", 0.6644, 0.9924, 0.1185], ["Si", 0.2339, 0.6413, 0.4987], ["Si", 0.8707, 0.2135, 0.8334], ["Ti", 0.1065, 0.1646, 0.593], ["O", 0.8381, 0.1661, 0.3416], ["O", 0.0857, 0.8484, 0.2251], ["O", 0.7557, 0.754, 0.6602], ["O", 0.7793, 0.4336, 0.5744], ["O", 0.0102, 0.737, 0.3095], ["O", 0.4588, 0.4382, 0.6916], ["Si", 0.5956, 0.0407, 0.4587], ["Si", 0.1227, 0.8729, 0.3388], ["O", 0.6573, 0.403, 0.4021], ["O", 0.2838, 0.3323, 0.4617], ["O", 0.0348, 0.2412, 0.2234], ["Si", 0.5868, 0.1804, 0.6652], ["Ti", 0.6568, 0.4797, 0.5524], ["O", 0.0083, 0.0308, 0.5507], ["O", 0.9713, 0.8231, 0.4949], ["O", 0.041, 0.1828, 0.3783], ["O", 0.9543, 0.0505, 0.2981], ["O", 0.5459, 0.922, 0.3353], ["O", 0.4997, 0.0199, 0.6703], ["O", 0.2883, 0.8538, 0.7534], ["O", 0.8865, 0.2886, 0.5526], ["Si", 0.0415, 0.9871, 0.7182], ["Si", 0.7861, 0.259, 0.7418], ["O", 0.8608, 0.3482, 0.3999], ["O", 0.6559, 0.9119, 0.6737], ["Ti", 0.3453, 0.4934, 0.4333], ["O", 0.095, 0.6056, 0.8869], ["Si", 0.6269, 0.4883, 0.4404], ["O", 0.7863, 0.7291, 0.8181], ["O", 0.7012, 0.4969, 0.66], ["O", 0.8479, 0.1927, 0.7056], ["Si", 0.0364, 0.3537, 0.5302], ["O", 0.0923, 0.3884, 0.7121], ["O", 0.6781, 0.6704, 0.9024], ["O", 0.3156, 0.4314, 0.7698], ["Si", 0.185, 0.6838, 0.3949], ["Si", 0.2584, 0.7697, 0.704], ["O", 0.5109, 0.5159, 0.4197], ["O", 0.2166, 0.024, 0.5106], ["O", 0.2386, 0.9649, 0.3008], ["Si", 0.4396, 0.9112, 0.5526], ["O", 0.0023, 0.2268, 0.8069], ["O", 0.3886, 0.7654, 0.6841], ["O", 0.6931, 0.2098, 0.6219], ["Si", 0.0592, 0.4872, 0.7438], ["Si", 0.8258, 0.3324, 0.597], ["O", 0.2584, 0.1495, 0.5931], ["O", 0.7265, 0.0307, 0.4421], ["O", 0.1797, 0.8584, 0.9064], ["O", 0.075, 0.9718, 0.6625], ["O", 0.0514, 0.063, 0.4575], ["Ti", 0.9239, 0.185, 0.2754], ["O", 0.4707, 0.939, 0.4241], ["O", 0.8127, 0.09, 0.8719], ["O", 0.6315, 0.2082, 0.3502], ["Si", 0.2344, 0.9695, 0.2427], ["Si", 0.7074, 0.6631, 0.7697], ["Si", 0.5127, 0.8905, 0.6556], ["O", 0.7489, 0.1241, 0.258], ["O", 0.0306, 0.1948, 0.6468], ["O", 0.5763, 0.5174, 0.7777], ["Si", 0.0601, 0.9833, 0.5032], ["O", 0.2216, 0.6616, 0.2723], ["O", 0.1174, 0.5063, 0.7987], ["O", 0.0743, 0.5569, 0.3629], ["O", 0.7444, 0.6581, 0.5395], ["O", 0.8898, 0.9619, 0.7189], ["O", 0.2594, 0.1137, 0.2234], ["O", 0.2371, 0.2252, 0.8325], ["O", 0.5891, 0.4166, 0.4933], ["Ti", 0.9997, 0.3476, 0.3693], ["O", 0.769, 0.6281, 0.4468], ["O", 0.5221, 0.4395, 0.5957], ["Si", 0.8105, 0.7362, 0.4897], ["O", 0.1281, 0.6267, 0.7159], ["O", 0.9512, 0.7021, 0.6502], ["O", 0.4959, 0.2477, 0.6535], ["O", 0.8269, 0.7155, 0.2401], ["O", 0.0631, 0.9616, 0.3605], ["Si", 0.8208, 0.7503, 0.8742], ["Si", 0.9693, 0.0293, 0.3549], ["O", 0.1784, 0.8171, 0.3804], ["O", 0.5799, 0.7892, 0.4059], ["Ti", 0.0688, 0.5642, 0.2917], ["O", 0.6329, 0.1934, 0.4473], ["O", 0.2581, 0.0213, 0.8054], ["O", 0.9447, 0.379, 0.6377], ["O", 0.0946, 0.758, 0.8191], ["Si", 0.9659, 0.7167, 0.2516], ["O", 0.6595, 0.7613, 0.7451], ["Ti", 0.6707, 0.0955, 0.318], ["O", 0.3447, 0.6018, 0.48], ["Si", 0.4395, 0.4156, 0.7494], ["O", 0.897, 0.4191, 0.7481], ["O", 0.334, 0.7053, 0.3808], ["O", 0.5562, 0.9929, 0.5132], ["O", 0.1801, 0.4283, 0.8714], ["O", 0.1312, 0.3101, 0.5599], ["O", 0.6529, 0.2423, 0.7171], ["O", 0.0623, 0.8727, 0.7454], ["O", 0.0128, 0.287, 0.4775], ["O", 0.7564, 0.8371, 0.4748], ["O", 0.1287, 0.8815, 0.5863], ["O", 0.8324, 0.9283, 0.383], ["Si", 0.4811, 0.8402, 0.3845], ["O", 0.3123, 0.7772, 0.5302], ["Si", 0.6973, 0.2879, 0.4002], ["Si", 0.0752, 0.4788, 0.8564], ["O", 0.115, 0.5175, 0.5286], ["O", 0.1739, 0.4168, 0.4021], ["Si", 0.1756, 0.8743, 0.7806], ["O", 0.3563, 0.9516, 0.2215], ["O", 0.9161, 0.6872, 0.8885], ["O", 0.0193, 0.3717, 0.3023], ["O", 0.9196, 0.3574, 0.8611], ["O", 0.3928, 0.0165, 0.5706], ["O", 0.8115, 0.6501, 0.7335], ["O", 0.1632, 0.6628, 0.4516], ["Si", 0.0701, 0.7303, 0.8757], ["Ti", 0.1113, 0.2372, 0.4421], ["O", 0.9563, 0.573, 0.2433], ["O", 0.7563, 0.1885, 0.7941], ["Si", 0.0877, 0.8445, 0.6413], ["Si", 0.729, 0.8955, 0.4266], ["Si", 0.2648, 0.1568, 0.786], ["O", 0.9112, 0.9095, 0.8862], ["O", 0.1484, 0.1248, 0.7453], ["Si", 0.9811, 0.2867, 0.6734], ["Si", 0.7402, 0.8518, 0.6989], ["O", 0.4071, 0.2628, 0.7622], ["Si", 0.8065, 0.6492, 0.6755], ["Si", 0.5385, 0.405, 0.6507], ["O", 0.4989, 0.8698, 0.5981], ["Ti", 0.1849, 0.3435, 0.8158], ["O", 0.2136, 0.8398, 0.664], ["Si", 0.2561, 0.022, 0.5661], ["H", 0.7463, 0.6297, 0.2437], ["H", 0.3518, 0.8693, 0.2324], ["H", 0.0818, 0.3226, 0.205], ["H", 0.1899, 0.1358, 0.2292], ["H", 0.1868, 0.9434, 0.8982], ["H", 0.7686, 0.0968, 0.9002], ["H", 0.6731, 0.6147, 0.929], ["H", 0.8775, 0.9703, 0.8788]]}, "structure_after_r2scan": {"lattice_angstrom": [[11.46, 0.0, 0.0], [-5.73, 9.924, 0.0], [0.0, 0.0, 27.964]], "sites_fractional": [["Mo", 0.1113, 0.6185, 0.0616], ["Se", 0.7775, 0.2849, 0.0013], ["Se", 0.7766, 0.284, 0.1205], ["Mo", 0.2775, 0.9512, 0.0612], ["Se", 0.9451, 0.6187, 0.0021], ["Se", 0.9436, 0.6173, 0.1206], ["Mo", 0.11, 0.119, 0.0612], ["Se", 0.7777, 0.7844, 0.0024], ["Se", 0.7759, 0.7848, 0.1205], ["Mo", 0.2777, 0.4515, 0.0612], ["Se", 0.9436, 0.1183, 0.0013], ["Se", 0.9415, 0.1161, 0.1199], ["Mo", 0.4435, 0.7845, 0.0612], ["Se", 0.1107, 0.4518, 0.0019], ["Se", 0.1104, 0.4507, 0.1206], ["Mo", 0.4433, 0.2839, 0.061], ["Se", 0.1098, 0.9525, 0.0028], ["Se", 0.1114, 0.953, 0.1207], ["Mo", 0.6098, 0.6177, 0.0612], ["Se", 0.277, 0.285, 0.0016], ["Se", 0.2772, 0.2845, 0.1206], ["Mo", 0.7763, 0.9512, 0.0607], ["Se", 0.4436, 0.618, 0.0016], ["Se", 0.4438, 0.6183, 0.1207], ["Mo", 0.6103, 0.1182, 0.0607], ["Se", 0.2772, 0.7842, 0.0019], ["Se", 0.2781, 0.7854, 0.1211], ["Mo", 0.7776, 0.4511, 0.061], ["Se", 0.4429, 0.1173, 0.0013], ["Se", 0.4444, 0.1178, 0.1203], ["Mo", 0.9439, 0.7848, 0.0617], ["Se", 0.6105, 0.451, 0.0018], ["Se", 0.6103, 0.4507, 0.1204], ["Mo", 0.9432, 0.2842, 0.061], ["Se", 0.6097, 0.951, 0.0012], ["Se", 0.6103, 0.9519, 0.1204], ["Si", 0.241, 0.6508, 0.4967], ["Si", 0.8752, 0.2211, 0.8329], ["Ti", 0.1095, 0.1728, 0.5927], ["O", 0.8435, 0.1828, 0.3345], ["O", 0.2098, 0.8923, 0.2338], ["O", 0.7591, 0.7592, 0.6576], ["O", 0.7844, 0.4394, 0.5744], ["O", 0.0392, 0.8141, 0.3049], ["O", 0.462, 0.4454, 0.6891], ["Si", 0.6089, 0.0537, 0.4579], ["Si", 0.1486, 0.9122, 0.3438], ["O", 0.6647, 0.4094, 0.3993], ["O", 0.2868, 0.3411, 0.4637], ["O", 0.0368, 0.2376, 0.22], ["Si", 0.5908, 0.1866, 0.6641], ["Ti", 0.6619, 0.4837, 0.5512], ["O", 0.0097, 0.0356, 0.5519], ["O", 0.9787, 0.8326, 0.4936], ["O", 0.0296, 0.1913, 0.3811], ["O", 0.9623, 0.0546, 0.3011], ["O", 0.5748, 0.9292, 0.3384], ["O", 0.5031, 0.0259, 0.6692], ["O", 0.2902, 0.8559, 0.7521], ["O", 0.8961, 0.2992, 0.5532], ["Si", 0.0436, 0.9904, 0.7168], ["Si", 0.7889, 0.2652, 0.7415], ["O", 0.8697, 0.3601, 0.394], ["O", 0.6589, 0.917, 0.6709], ["Ti", 0.3527, 0.4988, 0.433], ["O", 0.1018, 0.6146, 0.8856], ["Si", 0.6355, 0.4935, 0.4387], ["O", 0.7887, 0.737, 0.8159], ["O", 0.7045, 0.5027, 0.6579], ["O", 0.8498, 0.1967, 0.7057], ["Si", 0.0463, 0.3687, 0.5309], ["O", 0.0951, 0.3919, 0.7122], ["O", 0.6665, 0.6504, 0.8963], ["O", 0.3201, 0.4397, 0.7678], ["Si", 0.1917, 0.6938, 0.3927], ["Si", 0.2612, 0.7741, 0.7024], ["O", 0.5176, 0.5194, 0.4188], ["O", 0.2195, 0.0365, 0.5098], ["O", 0.2899, 0.0106, 0.3171], ["Si", 0.4458, 0.9239, 0.5502], ["O", 0.0059, 0.2342, 0.8056], ["O", 0.3918, 0.7708, 0.682], ["O", 0.6973, 0.2143, 0.621], ["Si", 0.063, 0.4934, 0.7428], ["Si", 0.8307, 0.3389, 0.5973], ["O", 0.2609, 0.1567, 0.5932], ["O", 0.738, 0.038, 0.4433], ["O", 0.174, 0.8644, 0.9059], ["O", 0.0768, 0.9753, 0.6609], ["O", 0.0481, 0.0758, 0.4598], ["Ti", 0.9323, 0.1835, 0.2726], ["O", 0.4831, 0.9513, 0.4241], ["O", 0.8177, 0.097, 0.8709], ["O", 0.6345, 0.209, 0.3467], ["Si", 0.3396, 0.0085, 0.2626], ["Si", 0.7104, 0.6687, 0.7677], ["Si", 0.5153, 0.8966, 0.6537], ["O", 0.759, 0.1194, 0.2529], ["O", 0.0315, 0.1996, 0.6463], ["O", 0.5804, 0.5219, 0.7751], ["Si", 0.0619, 0.9927, 0.5034], ["O", 0.2889, 0.6768, 0.2772], ["O", 0.1211, 0.5155, 0.7975], ["O", 0.0951, 0.5696, 0.3562], ["O", 0.7542, 0.6622, 0.5393], ["O", 0.8918, 0.9654, 0.7169], ["O", 0.406, 0.1568, 0.239], ["O", 0.2408, 0.2311, 0.8296], ["O", 0.5984, 0.4214, 0.4916], ["Ti", 0.0068, 0.3523, 0.365], ["O", 0.7766, 0.6347, 0.4458], ["O", 0.5249, 0.4445, 0.5936], ["Si", 0.8179, 0.7408, 0.4894], ["O", 0.1309, 0.6302, 0.7132], ["O", 0.9547, 0.7067, 0.6479], ["O", 0.5003, 0.2538, 0.6517], ["O", 0.951, 0.7901, 0.2151], ["O", 0.0933, 0.0022, 0.3685], ["Si", 0.8138, 0.7433, 0.8729], ["Si", 0.9761, 0.0388, 0.3581], ["O", 0.1726, 0.8217, 0.3826], ["O", 0.5852, 0.7929, 0.4099], ["Ti", 0.1285, 0.5686, 0.2875], ["O", 0.6492, 0.2057, 0.4444], ["O", 0.2638, 0.0282, 0.8021], ["O", 0.9473, 0.3851, 0.6387], ["O", 0.0985, 0.765, 0.8183], ["Si", 0.0575, 0.7784, 0.2499], ["O", 0.6605, 0.7645, 0.7421], ["Ti", 0.6696, 0.0962, 0.3106], ["O", 0.3508, 0.6094, 0.4788], ["Si", 0.4425, 0.4221, 0.7471], ["O", 0.9006, 0.4254, 0.7467], ["O", 0.344, 0.7241, 0.3798], ["O", 0.567, 0.0101, 0.5128], ["O", 0.1849, 0.4351, 0.8692], ["O", 0.1389, 0.3192, 0.5588], ["O", 0.6567, 0.2492, 0.7159], ["O", 0.0656, 0.8766, 0.7437], ["O", 0.0218, 0.3101, 0.4768], ["O", 0.7611, 0.8407, 0.4768], ["O", 0.1342, 0.888, 0.5846], ["O", 0.8409, 0.9293, 0.3853], ["Si", 0.4947, 0.8505, 0.3859], ["O", 0.3211, 0.7923, 0.5253], ["Si", 0.7048, 0.2942, 0.3953], ["Si", 0.0805, 0.4871, 0.8555], ["O", 0.1266, 0.5328, 0.5303], ["O", 0.1873, 0.4242, 0.3997], ["Si", 0.1791, 0.8793, 0.7794], ["O", 0.4629, 0.9744, 0.2636], ["O", 0.9135, 0.6846, 0.8856], ["O", 0.048, 0.373, 0.2996], ["O", 0.925, 0.3655, 0.86], ["O", 0.3974, 0.0277, 0.5686], ["O", 0.8153, 0.657, 0.7313], ["O", 0.1643, 0.6603, 0.449], ["Si", 0.0701, 0.7353, 0.8749], ["Ti", 0.1141, 0.2504, 0.4432], ["O", 0.0338, 0.6266, 0.2509], ["O", 0.7595, 0.1964, 0.7939], ["Si", 0.0913, 0.8495, 0.6395], ["Si", 0.7363, 0.9002, 0.4284], ["Si", 0.2683, 0.1625, 0.7834], ["O", 0.8974, 0.8996, 0.8897], ["O", 0.1503, 0.1293, 0.743], ["Si", 0.983, 0.291, 0.6737], ["Si", 0.7425, 0.8564, 0.6964], ["O", 0.4095, 0.2689, 0.7589], ["Si", 0.8103, 0.6551, 0.6734], ["Si", 0.5419, 0.411, 0.6487], ["O", 0.4999, 0.878, 0.596], ["Ti", 0.1891, 0.3501, 0.8143], ["O", 0.2174, 0.8456, 0.6625], ["Si", 0.2593, 0.031, 0.5652], ["H", 0.8685, 0.7089, 0.2074], ["H", 0.425, 0.8758, 0.2655], ["H", 0.0884, 0.3075, 0.197], ["H", 0.3687, 0.2131, 0.2463], ["H", 0.1468, 0.9296, 0.9133], ["H", 0.7586, 0.0937, 0.896], ["H", 0.6552, 0.5979, 0.9246], ["H", 0.8674, 0.9629, 0.8818]]}, "definitions": "The barrier for holes is the channel's valence edge less the insulator's, and that for electrons is the insulator's conduction edge less the channel's. By our own rule, the glass's valence edge passes over one filled level for every 20 anions, which in oxides usually puts it 0.2 to 0.7 eV under the highest, and with nitrogen can put it further. Its conduction edge passes over up to as many empty levels that are spread over fewer than ten atoms.", "notes_on_the_results": {"caveats": ["The barriers rest on the dipoles of the film's faces, which the potential and the assumed amount of hydrogen set, and the standard errors leave that out. The potential feels no long-range field, and nothing keeps a film unpolarised. So a stack's barriers are for the film's middle, between faces whose own can differ by up to 1 eV in the stacks that count. An insulator that is grown on a sheet may meet it quite differently, and its screening of the sheet's gap isn't included."]}, "run_times": ["r²SCAN and HSE06 on the channel in our DFT code, 2 runs (3 to 12 atoms): 10 to 58 s each on 16 vCPUs (AMD EPYC).", "melt, quench and vibrations of the glass with PET-MAD, 6 runs (120 atoms): 1,881 to 2,859 s each on 4 vCPUs (AMD EPYC).", "r²SCAN relaxation of the glass in our DFT code, 6 runs (120 atoms): 203 to 392 s each on 16 vCPUs (AMD EPYC).", "levels of the glass in our DFT code, once with HSE06 and twice with dielectric-dependent PBE0, 6 runs (120 atoms): 291 to 526 s each on 16 vCPUs (AMD EPYC, Intel Xeon).", "melt and quench of the film with PET-MAD, 16 runs (147 atoms): 1,664 to 4,268 s each on 4 vCPUs (AMD EPYC).", "relaxation of the sheet on the film with PET-MAD and D3, 16 runs (183 atoms): 338 to 1,310 s each on 4 vCPUs (AMD EPYC).", "r²SCAN+rVV10 relaxation of the stack in our DFT code, 16 runs (183 atoms): 90 to 190 s each on 16 vCPUs (AMD EPYC, Intel Xeon)."]}